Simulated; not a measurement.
{"formula": "SiO2", "space_group": "C2/m", "property": "relaxed structure and formation energy", "method": {"name": "r²SCAN", "program": "dft", "known_error": "On oxides and halides in our tests, it missed measured formation enthalpies by 0.07 eV per atom and volumes by 1% on average. Its competing phases and elements may have used any of our builds. Put on one zero, their energies agreed within 0.13 meV per atom in nine of ten, but about one magnetic run in fifty ended in another state."}, "notes": ["A learned potential took the relaxation's first steps, and DFT finished it. No distortion of lower symmetry was looked for, except any that an order of spins or orbitals brings, so the crystal may be unstable against one.", "The hull is built from a list of measured and predicted phases of these elements, in the same method. Most of those were relaxed by a learned potential and then loosely by DFT, which in a few left the potential's cell as it was.", "A label such as Si1 counts that element's sites, in the structure's order.", "The formation energy is relative to diamond Si and O₂ molecules.", "The gap in r²SCAN is typically 20 to 30% too narrow, by our tests."], "values": {"formation_energy_eV_per_atom": -3.006, "energy_above_hull_meV_per_atom": 15, "cohesive_energy_eV_per_atom": 6.46, "band_gap_eV": 6.43, "gap_is_direct": false, "least_direct_gap_eV": 6.49, "density_g_per_cm3": 2.02, "volume_Å3_per_atom": 16.49, "magnetic_order": "none", "dimensions_of_bonding": 3, "is_polar": false, "nearest_neighbours_Å": {"Si–O": 1.6}, "neighbours": {"Si1, Si2, Si3, Si4, Si5 and Si6": "4 O at 1.60 to 1.62 Å [SiO₄ tetrahedron]", "O1, O2, O3, O4, O5, O6, O7, O8, O9, O11 and O13": "2 Si at 1.60 to 1.62 Å (141 to 160° apart)", "O10 and O12": "2 Si at 1.60 to 1.61 Å (166 to 176° apart)"}, "shortest_distances_of_other_pairs_Å": {"Si–Si": 3.05}, "lowest_mixture_of_other_formulas": [{"formula": "Si6O13", "space_group": "C2/m", "share_of_atoms": 0.745, "formation_energy_eV_per_atom": -2.693, "structure_is_from": "the Materials Project"}, {"formula": "Si5O8", "space_group": "P1", "share_of_atoms": 0.255, "formation_energy_eV_per_atom": -2.453, "structure_is_from": "the Materials Project"}], "energy_above_that_mixture_meV_per_atom": -374}, "measured": ["Measured on SiO2 (quartz, P3121): band gap 9.0 eV (approximate).", "Measured on SiO2 (phase not stated): band gap 9.0 eV (300 K).", "Measured on SiO2 (phase not stated): band gap 9.0 eV (indirect).", "Measured on SiO2 (phase not stated): cohesive energy 6.43 eV per atom (heats of formation).", "Measured on SiO2 (phase not stated): cohesive energy 6.25 eV per atom (from heats of formation and atomization).", "Measured on SiO2 (phase not stated): cohesive energy 433 kcal/mol.", "Measured on SiO2 (hexagonal quartz-like): density 2.65 g/cm³.", "Measured on SiO2 (phase not stated): density 2.6 g/cm³ (not fused silica).", "Measured on SiO2 (phase not stated): formation enthalpy -910.9 kJ/mol (298 K).", "Measured on SiO2 (α): formation enthalpy -910.7 kJ/mol (single crystal, 298.15 K, calorimetry).", "Measured on SiO2 (amorphous): formation enthalpy -903.49 kJ/mol (298.15 K).", "Measured on SiO2 (P42/mnm): optical gap 8.75 eV (single crystal, 290 K, optical absorption threshold).", "Measured on SiO2 (P3221): volume 12.58 Å³/atom (298 K, diffraction).", "Measured on SiO2 (P3121): volume 12.56 Å³/atom (diffraction)."], "structure": {"cell": {"a": 9.624, "b": 30.754, "c": 7.356, "beta": 91.68}, "sites": [["Si", "4g", 0, 0.0808, 0], ["Si", "8j", 0.0089, 0.2294, 0.2857], ["Si", "8j", 0.1208, 0.0496, 0.3689], ["Si", "8j", 0.1602, 0.378, 0.5269], ["Si", "8j", 0.1898, 0.1525, 0.8323], ["Si", "8j", 0.1967, 0.3014, 0.8208], ["O", "4h", 0, 0.0666, 0.5], ["O", "4h", 0, 0.2384, 0.5], ["O", "4h", 0, 0.3921, 0.5], ["O", "4i", 0.1624, 0, 0.419], ["O", "8j", 0.0643, 0.0507, 0.1605], ["O", "8j", 0.0635, 0.1835, 0.7638], ["O", "8j", 0.0654, 0.2691, 0.8203], ["O", "8j", 0.1241, 0.1101, 0.9241], ["O", "8j", 0.1684, 0.2272, 0.2272], ["O", "8j", 0.174, 0.339, 0.6715], ["O", "8j", 0.2127, 0.3225, 0.0204], ["O", "8j", 0.2178, 0.3617, 0.3354], ["O", "8j", 0.2458, 0.4196, 0.6018]], "relaxed_in": "r²SCAN", "before_relaxation": {"source": "a calculated one from the Materials Project", "space_group": "C2/m", "cell": {"a": 9.614, "b": 30.75, "c": 7.354, "beta": 91.6}, "sites": [["Si", "4g", 0, 0.0804, 0], ["Si", "8j", 0.0094, 0.2291, 0.2851], ["Si", "8j", 0.1209, 0.0495, 0.3688], ["Si", "8j", 0.16, 0.3781, 0.5268], ["Si", "8j", 0.1903, 0.1523, 0.8332], ["Si", "8j", 0.1953, 0.3015, 0.8207], ["O", "4h", 0, 0.0666, 0.5], ["O", "4h", 0, 0.2373, 0.5], ["O", "4h", 0, 0.3924, 0.5], ["O", "4i", 0.1627, 0, 0.4197], ["O", "8j", 0.0643, 0.0505, 0.1606], ["O", "8j", 0.0639, 0.1835, 0.7673], ["O", "8j", 0.064, 0.2692, 0.8192], ["O", "8j", 0.1243, 0.1098, 0.924], ["O", "8j", 0.1691, 0.227, 0.2266], ["O", "8j", 0.173, 0.339, 0.671], ["O", "8j", 0.2112, 0.323, 0.0197], ["O", "8j", 0.2179, 0.3618, 0.3355], ["O", "8j", 0.2458, 0.4196, 0.6024]]}}, "notes_on_the_results": {"notes": ["Through its 4 O, each Si shares corners with 4 Si (Si–O–Si 141 to 176°).", "The crystal lies 15 meV per atom above another structure of this formula, a measured one (COD 9005017) in space group P3_221. That structure has a formation energy of −3.021 eV per atom and 12.6 Å³ per atom, and is listed with 9 atoms in its primitive cell. On its own mesh of k-points, that structure's gap is 6.6 eV in r²SCAN.", "No moments survive from a start with parallel spins.", "The band gap is indirect, from a point near k = (0.33, 0, −0.5) to Γ. The least direct gap lies at Γ. Here k is in the reciprocal axes of the conventional cell."]}, "run_times": {"relaxation_and_ground_state": ["The learned potential PET-MAD, first guess at the structure, which DFT may not use (66 atoms): 20 s on 4 vCPUs (Intel Xeon).", "r²SCAN single point, 2 runs (66 atoms): 22 s (10 k-points, spin-polarised) and 26 s (40 k-points) on 16 vCPUs (AMD EPYC).", "r²SCAN relaxation (66 atoms, 10 k-points, 4 steps): 21 s on 16 vCPUs (AMD EPYC).", "r²SCAN single point with band energies, 2 runs (66 atoms, 10 k-points): 26 s (bands at 23 k-points) and 27 s (bands at 34 k-points) on 16 vCPUs (AMD EPYC).", "Together these used 34 vCPU-minutes."]}}